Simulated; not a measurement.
{"formula": "TiAsTe", "space_group": "Immm", "property": "vacancy", "of": {"defect": "Te vacancy", "charge": 0}, "method": {"name": "r²SCAN supercell, relaxed in a fixed cell", "program": "dft", "known_error": "In 25 pure metals the vacancy's energy was 0.3 eV from the measured one on average and up to 1.1 eV off; no alloy or metallic compound was checked, and of magnetic compounds only two oxides, whose O vacancies were 0.3 and 0.9 eV too high."}, "notes": ["It is in a supercell of 54 atoms that repeats every 10.8 Å.", "In the compound the chemical potential of Te is at most its element's, and wherever it is lower, the vacancy costs less by as much.", "The values leave out spin–orbit coupling."], "structure": {"cell": {"a": 3.597, "b": 5.266, "c": 12.853}, "sites": [["Ti", "4i", 0, 0, 0.3823], ["As", "4g", 0, 0.2469, 0], ["Te", "4j", 0.5, 0, 0.2107]], "relaxed_in": "r²SCAN", "starting_structure": "a measured one from the Crystallography Open Database"}, "values": {"formation_energy_with_its_atom_put_in_its_element_eV": 1.96, "the_same_with_no_atom_moved_eV": 2.29, "element_as": "trigonal Te (space group P3_121)", "change_of_net_moment_muB": 0.0}, "ground_state": {"method": "r²SCAN", "program": "dft", "energy_above_hull_meV_per_atom": 14, "magnetic_order": "none"}, "notes_on_the_results": {"notes": ["Relaxing moves the nearest atoms: 4 Ti by 0.10 Å outwards; 4 Te by 0.10 Å inwards.", "A learned potential (PET-OMat) gave DFT its first guess, and found no other low minimum by pushing the atoms around this vacancy."]}, "run_times": {"this_property": ["The learned potential PET-OMat, relaxations of a supercell with a vacancy (53 atoms, 1 defect position): 27 s on 16 vCPUs (AMD EPYC).", "r²SCAN relaxation in a fixed cell, 2 runs (16 k-points, 5 steps): 47 s (53 atoms) and 51 s (54 atoms) on 16 vCPUs (Intel Xeon).", "r²SCAN single point, 5 runs: from 22 s (53 atoms, 16 k-points) to 2.1 min (53 atoms, 144 k-points) on 16 vCPUs (Intel Xeon), summing to 5.3 min.", "r²SCAN single point (6 atoms, 144 k-points): 9 s on 4 vCPUs (Intel Xeon).", "Together these used 2.0 vCPU-hours.", "Its runs, timed or not, include those on the perfect crystal, but not any shared ones behind its element's energy."]}}